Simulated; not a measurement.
{"molecule": "ZnCl2(OMe2)", "what": "The cross section and rate for the ionisation of dichloro(dimethyl ether)zinc by electrons, with its polarisability, in the gas", "formula": "C2H6Cl2OZn", "ligands": {"OMe2": "dimethyl ether"}, "about": "Each species is calculated as one molecule in vacuum, in its lowest form found. Molecules are chosen to fill series, and some have never been made.", "series": ["The ions of MCl2(OMe2), in the gas", "The ions of Zn(OMe2)X2, in the gas", "The ions of ZnCl2L (L neutral), in the gas"], "method": {"structure": "The lowest form found of the neutral, a singlet, from starts that the learned potential OrbMol-v2 proposed. It was relaxed in ωB97X-D3(BJ), in PySCF.", "cross_section": "The binary-encounter-Bethe (BEB) model of Kim and Rudd (Phys. Rev. A 50, 3954), a formula with no fitted constant, on the binding and kinetic energies of Hartree–Fock orbitals from PySCF 2.15.1. Those are in def2-TZVP. The level with the largest share (94%) of the orbital that ωB97X-D3(BJ)'s ion lacks is moved to ωB97M-V's vertical ionisation energy, as is any that lies above that, and the others keep Hartree–Fock's energies, which are often too deep. The rates depend strongly on those levels, so they're rougher than the peak. It's the total over all the ions that a collision gives, but leaves out excitation followed by autoionisation. Orbitals of like energies are listed together. Atoms beyond Ne have that basis uncontracted, and SBKJC core potentials, after Huo and Kim (Chem. Phys. Lett. 319, 576). Ionisation from those cores is left out.", "on_G₀W₀'s_levels": "The same sum, on ωB97X-D3(BJ)'s orbitals in that basis, with their binding energies from PySCF's G₀W₀ (density-fitted, by analytic continuation), and with no level moved. Each estimates a band of the photoelectron spectrum, without spin–orbit coupling, though beyond about 20 eV a real band often breaks up into satellites. Levels that DFT puts deeper than 40 eV only keep DFT's energies, and are marked so. A level's make-up is Löwdin's, in the free atoms' orbitals.", "dipole_and_polarisability": "ωB97M-V without its VV10 term, in PySCF, with all electrons in x2c-TZVPPall and diffuse functions. The polarisability is the electronic part alone, from the dipole in small static fields."}, "checks_against_measurements": ["On 13 measured peak cross sections of main-group molecules (etchants, CO2 and halides of Si, Ga, Ge and Sn), BEB on Hartree–Fock's levels is off by a mean of 1.54 Å² (20.6%), and it misses the limits that were set beforehand (20% in values, 50% in their differences, and 85% of those with the right sign). Its mean signed error is -9.8%, and its largest is 3.71 Å². Its differences between related molecules are 38% off, and 10 of the 11 that are clearly not zero have the right sign. On those 13, BEB on G₀W₀'s levels is off by 22.7%, and misses the limits too. On 7 more (alcohols, oxides of nitrogen and C2H2), which are too few to judge, the two are off by 12.5% and 20.6%, or 16.1% and 19.5% with a rough value for SiMe4.", "The rates, and the cross sections away from the peak, aren't checked.", "On 240 measured photoelectron bands up to 20 eV, of 50 small closed-shell molecules with no metal (matched in order), G₀W₀ is off by a mean of 0.24 eV (1.6%) and at most 1.0 eV, which passes the limit of 3% that was set beforehand. On 58 measured first bands of closed shells, many with heavy atoms, G₀W₀ is off by a mean of 0.15 eV (1.3%) and at most 0.5 eV, which passes the limit of 3% that was set beforehand. Radicals' aren't checked.", "On 16 measured polarisabilities (of hydrides, halides, three metallocenes and OsO4), ωB97M-V is off by a mean of 0.31 Å³ (3.6%), which passes the limit of 6% that was set beforehand, as do its trends. It had no case like this one, so this counts as unchecked."], "vertical_ionisation_energy_eV": {"ωB97M-V": 10.78, "PBE0-D3(BJ)": 10.31, "r²SCAN-D4": 10.06, "B2GP-PLYP-D3(BJ)": 10.61, "CCSD(T)": 10.84}, "Hartree–Fock_orbitals_[binding_eV,kinetic_eV,electrons]": [[11.6, 28.2, 4, "moved to the ionisation energy"], [11.8, 27.4, 2], [11.9, 22.7, 2], [12.6, 26.2, 2], [13.2, 37.2, 2], [13.5, 52.0, 2], [15.3, 42.2, 2], [15.7, 33.3, 2], [16.2, 28.3, 2], [18.8, 46.2, 2], [19.4, 40.5, 2], [19.4, 50.8, 2], [22.5, 289.2, 10], [25.3, 49.9, 2], [27.7, 40.4, 2], [28.2, 18.0, 2], [28.5, 23.7, 2], [39.2, 68.6, 2], [107.0, 151.0, 6], [159.2, 79.1, 2], [307.8, 436.0, 4], [561.5, 794.4, 2]], "BEB_cross_section_Å²": {"12 eV": 0.316, "15 eV": 2.02, "20 eV": 5.27, "30 eV": 10.2, "50 eV": 14.5, "70 eV": 15.6, "100 eV": 15.4, "200 eV": 12.6, "500 eV": 7.71, "1000 eV": 4.79}, "its_peak": {"eV": 78, "Å²": 15.7}, "BEB_rate_coefficient_for_Maxwellian_electrons_m³_per_s": {"kT = 2 eV": {"value": 2.8e-16, "with_the_methods'_highest_and_lowest_ionisation_energies": [2.7e-16, 3.7e-16]}, "kT = 3 eV": {"value": 2.6e-15, "with_the_methods'_highest_and_lowest_ionisation_energies": [2.6e-15, 3.1e-15]}, "kT = 5 eV": {"value": 1.9e-14, "with_the_methods'_highest_and_lowest_ionisation_energies": [1.8e-14, 2.1e-14]}, "kT = 10 eV": {"value": 1e-13, "with_the_methods'_highest_and_lowest_ionisation_energies": [1e-13, 1.1e-13]}}, "on_G₀W₀'s_levels": {"G₀W₀_levels_[binding_eV,kinetic_eV,electrons,make-up]": [[11.0, 33.9, 4, "97% Cl 3p"], [11.2, 34.1, 2, "94% Cl 3p"], [11.4, 26.4, 2, "92% Cl 3p"], [12.0, 28.6, 2, "95% Cl 3p"], [12.1, 54.0, 2, "60% O 2p, 21% H 1s"], [12.5, 54.6, 2, "60% Cl 3p"], [14.3, 44.9, 2, "25% C 2p, 25% O 2p"], [14.9, 33.9, 2, "54% C 2p, 35% H 1s"], [15.5, 29.0, 2, "59% C 2p, 37% H 1s"], [17.3, 154.7, 2, "42% Zn 3d, 22% C 2p"], [17.3, 195.2, 2, "58% Zn 3d"], [17.5, 173.1, 2, "51% Zn 3d, 24% C 2p"], [17.7, 283.5, 4, "94% Zn 3d"], [17.9, 171.3, 4, "52% Zn 3d, 20% C 2p"], [18.5, 129.6, 2, "36% Zn 3d, 28% O 2p"], [22.7, 44.9, 2, "34% H 1s, 34% C 2s"], [24.1, 19.4, 4, "84% Cl 3s"], [24.6, 39.0, 2, "39% C 2s, 22% H 1s"], [33.6, 68.8, 2, "62% O 2s"], [91.1, 150.3, 6, "100% Zn 3p", "DFT's"], [138.4, 78.7, 2, "100% Zn 3s", "DFT's"], [281.7, 435.5, 4, "99% C 1s", "DFT's"], [525.1, 793.8, 2, "100% O 1s", "DFT's"]], "BEB_cross_section_Å²": {"12 eV": 0.359, "15 eV": 2.24, "20 eV": 5.69, "30 eV": 10.8, "50 eV": 15.3, "70 eV": 16.5, "100 eV": 16.4, "200 eV": 13.6, "500 eV": 8.48, "1000 eV": 5.31}, "its_peak": {"eV": 80, "Å²": 16.6}, "BEB_rate_coefficient_for_Maxwellian_electrons_m³_per_s": {"kT = 2 eV": 3.1e-16, "kT = 3 eV": 2.9e-15, "kT = 5 eV": 2e-14, "kT = 10 eV": 1.1e-13}, "agreement": "Its first level, at 10.94 eV, is 1% above ωB97M-V's vertical ionisation energy without its spin–orbit shift. Its peak is 6% above that on Hartree–Fock's levels, and its rate at kT = 3 eV is 9% above theirs."}, "in_ωB97M-V": {"dipole_moment_D": 5.69, "mean_polarisability_Å³": 12.4}, "atoms_in_ωB97X-D3(BJ)_Å": "Zn 0.000 0.000 0.000; Cl 0.160 -1.486 1.525; Cl 0.841 1.057 -1.653; C -2.431 1.842 -0.594; O -1.904 0.810 0.243; C -2.822 0.371 1.246; H -1.658 2.099 -1.315; H -3.323 1.476 -1.110; H -2.686 2.714 0.015; H -3.085 1.211 1.896; H -3.723 -0.027 0.771; H -2.324 -0.407 1.820", "run_times": ["ωB97X-D3(BJ) relaxations of a neutral species, with its vibrations, and its single points in four functionals and with spin–orbit coupling, and its ions at that structure, its Hartree–Fock orbitals and its dipole in small fields, in PySCF (12 atoms): 668 s on 8 vCPUs (AMD EPYC).", "ωB97X-D3(BJ) single points of a neutral and its cation, with the neutral's Hartree–Fock orbitals and G0W0 levels, in PySCF (12 atoms): 148 s on 4 vCPUs (Intel Xeon)."]}